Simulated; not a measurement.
{"reaction": "[AgI₂(H₂O)]⁻ + I⁻ ⇌ [AgI₃]²⁻ + H₂O", "what": "Binding of I⁻, to give Ag(I) with 3 × iodide, at a net charge of −2", "ligand": {"name": "iodide", "as_a_neutral_molecule": "HI", "SMILES_without_its_movable_protons,_and_with_its_donors_numbered": "[I-:1]"}, "about": "An equilibrium in water at 25 °C and infinite dilution, of the sort that decides what wet etches, cleans and polishes dissolve and keep in solution. A complex here has one central atom, and is given in its lowest form found, with whatever number of bound waters that has. Ions and ligands are crossed to fill series, so many of these species would really precipitate, polymerise or react further, or form too slowly to be seen, and none of that is considered.", "series": ["Binding of I⁻, to give M(I) with 3 × iodide, at a net charge of −2", "Binding of L, with a charge of −1, to give Ag(I) with 3 × L, at a net charge of −2", "Binding of I⁻, to give Ag(I) with n × iodide, at a net charge of +1 − n"], "method": {"solvent": "There are two models of the water, both inside a continuum. The fuller one gives each solute 12 explicit outer waters, beyond any that are bound to its centre. The other has no outer waters. The continuum has no hydrogen bonds, and hydrates small or highly charged ions too weakly, so without outer waters a reaction that neutralises charge is often too favourable by many powers of ten.", "structures": "The learned potential OrbMol-v2, with a cheap continuum and corrections from DFT, searched the number of bound waters, the donors, the protons' places, the shape and the conformation. The lowest forms were then relaxed in B3LYP-D4 by PySCF, in C-PCM water with SMD's radii, with def2-SVP on H to F, def2-TZVP on heavier atoms (less the main groups' f functions), and diffuse functions on N, chalcogens and halogens. They were ranked by their free energy in ωB97M-V, the main method, less 8 kJ/mol for each bound water, which is our estimate of its gain from outer waters. The lowest was given outer waters, as were any close second and any likely form with one or two more bound waters, which may last only among outer ones. The lowest of those was then taken, by that method and the potential's vibrations, or by DFT's own where those were in doubt. It's used in every method. The model with no outer waters uses the form from which that cluster was begun, which needn't be its own lowest. Except under its clusters, a species is described below as it is with no outer waters.", "outer_waters": "The learned potential searched about 250 arrangements of the outer waters on that form, and B3LYP-D4 relaxed the whole of the likeliest cluster in which the solute keeps its protons and ligands. Its vibrations are from one-sided differences of DFT's forces, less the potential's estimate of their anharmonic error. A solute X has the chemical potential of X(H₂O)₁₂, less that of (H₂O)₁₂ at a twelfth of the liquid's concentration. One minimum so stands for the liquid's many arrangements. Bound waters may come off as it relaxes, which leaves more than 12 outer ones, and those further ones are subtracted at water's own chemical potential. The solute's conformation isn't searched again among the waters, so it may keep an inner hydrogen bond that they would really open. A free ligand, or an ion with only water's ligands, usually has the mean of two or three independent searches. Any CCSD(T) value with outer waters is ωB97M-V's, plus what CCSD(T) changes in the reaction without them, in which each proton is for this counted as H₃O⁺ less H₂O. There is none if a species has another form among the waters.", "free_energies": "All methods share the terms for nuclear motion: a rigid rotor with B3LYP-D4's unscaled harmonic vibrations, from differences of its forces, with Grimme's free-rotor entropy for modes under about 100 cm⁻¹. Small imaginary wavenumbers, which waters' nearly free turns often give, count as real. The terms include the spin's multiplicity and the symmetry number, which for a complex and its clusters is that of its donors on the nearest ideal polyhedron, halved if it's chiral and its ligand isn't. A linear complex has the whole molecule's, if that is larger. Other forms, conformers and orbital degeneracy aren't counted. Solutes are at 1 mol/L, and water is the pure liquid.", "energies": "Final energies are single points by PySCF, in the def2-TZVPD basis with density fitting, in SMD's continuum of water at 25 °C, with SMD18's radii for Br and I and at least 2 Å for each metal. Elements past Kr have def2's scalar-relativistic core potentials, and there is no other relativity, no spin–orbit coupling and no counterpoise correction. The second continuum is C-PCM, with 1.2 times the van der Waals radii (1.32 Å for H, and at least 2.4 Å for metals) and no surface tensions. The values in a vacuum are on the same structures. There most ions with two or more negative charges don't bind their last electrons, which only the basis holds in. CCSD(T) is a composite estimate of its basis limit in a vacuum, with ωB97M-V's solvation energy added: Hartree–Fock in quadruple zeta, MP2's correlation extrapolated from triple and quadruple zeta (both by PySCF), and Psi4's DLPNO-CCSD(T) less its local MP2 in triple zeta, with its normal cut-offs, but for a tight one on pairs and looser ones on triples. The bases are jun-cc-pV(n+d)Z for H, B to F and Al to Cl, cc-pwCVnZ for the d block, and aug-cc-pwCVnZ less its highest diffuse shell for the heavier p block, with core potentials from Cu on. The d block's outer cores and the heavier p block's d shells are correlated, and other cores are frozen. On 14 small reactions of ours, the local approximation was 0.014 eV (0.6% of their mean size) from canonical CCSD(T) on average, and at most 0.04 eV (3%), and bound every complex a little too weakly.", "water": "With outer waters, a water molecule's chemical potential is the step from (H₂O)₁₂ to (H₂O)₁₃, by the means of about 16 searches of each. Without them, it's that of one molecule in the continuum, at 55.34 mol/L.", "properties": "Charges, spins and Wiberg's bond orders are of ωB97M-V's orbitals in SMD, in intrinsic atomic orbitals that are built on the free atoms' Hartree–Fock orbitals. The frontier levels are that calculation's too, where the lowest empty one is often a diffuse state, and the dipole is about the centre of mass.", "tests": "Of 464 species that were searched again with twice the starts, 13 came out over 14 kJ/mol lower with outer waters, which is 2.5 powers of ten in a constant, and 13 as much higher. The largest fall was 25 kJ/mol. Of 925 searches of outer waters on ions that had several, 1 ended over 25 kJ/mol above their middle one, or the lower of two. Such a stray is left out, but wouldn't be noticed in a complex with a ligand, which nearly always has only one. In 189 reactions with no outer waters, ωB97M-V/def2-QZVPPD was 2.9 kJ/mol from the main method on average (4.2% of their free energies' mean size). In 189 reactions with no outer waters, ωB97M-V by Psi4 was 0.9 kJ/mol from the main method on average (1.3% of their free energies' mean size).", "runs": "The runs below include those on rival forms, whose warnings needn't apply to the forms that are used."}, "results": [{"model": "with 12 outer waters", "equation": "[AgI₂(H₂O)]⁻ + I⁻ ⇌ [AgI₃]²⁻ + H₂O", "known_error": "Against 553 binding constants that were measured, or follow from measured constants, ωB97M-V's values with 12 outer waters were 2.5 powers of ten off on average (50% of their mean size), with a mean error of +1.8. The other methods' average misses were: PBE0-D3(BJ) 3.3, r²SCAN-D4 2.9, CCSD(T) 2.5 (on 131). Between like-charged cases that differ only in the ion or the ligand, the 2741 changes were off by 67% of their measured mean size, and 92% of the 1754 of a power of ten or more had the right sign. Within one oxidation state, the 2708 changes were off by 67% of their measured mean size, and 92% of the 1736 of a power of ten or more had the right sign. The check of ωB97M-V, whose marks were 2 powers of ten, 50% and 85%, was missed. For the 270 with a ligand that we class, like this one, as binding by one donor, the mean error was +0.3, with a standard deviation of 1.9. For the 12 with this case's charges, the mean error was −0.8, with a standard deviation of 2.0. For the 23 with this ion, the mean error was +0.3, with a standard deviation of 2.7. For the 4 with this ligand, the mean error was −0.8.", "scatter": "Independent searches of one solute's outer waters scatter by about 6 kJ/mol, which here is a standard deviation of about 1.5 in the value.", "log₁₀ K of binding": {"ωB97M-V": 0.4, "PBE0-D3(BJ)": 0.3, "r²SCAN-D4": -0.4}, "agreement": "The 3 methods differ in sign, and span 0.8. They share the structures and the model of the water, whose errors aren't in that spread."}, {"model": "with no outer waters", "equation": "[AgI₂]⁻ + I⁻ ⇌ [AgI₃]²⁻", "known_error": "Against 553 binding constants that were measured, or follow from measured constants, ωB97M-V's values with no outer waters were 9.3 powers of ten off on average (185% of their mean size), with a mean error of +9.3. The other methods' average misses were: PBE0-D3(BJ) 10.0, r²SCAN-D4 10.1, LC-ωPBE-D3(BJ) 10.4, CCSD(T) 9.1 (on 188). Between like-charged cases that differ only in the ion or the ligand, the 2741 changes were off by 121% of their measured mean size, and 93% of the 1754 of a power of ten or more had the right sign. Within one oxidation state, the 2708 changes were off by 120% of their measured mean size, and 93% of the 1736 of a power of ten or more had the right sign. The check of ωB97M-V, whose marks were 2 powers of ten, 50% and 85%, was missed. For the 270 with a ligand that we class, like this one, as binding by one donor, the mean error was +6.9, with a standard deviation of 5.1. For the 12 with this case's charges, the mean error was +3.5, with a standard deviation of 5.4. For the 23 with this ion, the mean error was +4.9, with a standard deviation of 3.1. For the 4 with this ligand, the mean error was +4.8.", "log₁₀ K of binding": {"ωB97M-V": 1.2, "PBE0-D3(BJ)": 0.9, "r²SCAN-D4": 1.0, "LC-ωPBE-D3(BJ)": 1.3, "CCSD(T)": 0.0}, "agreement": "The 5 methods agree in sign, and span 1.3, or 108% of ωB97M-V's value. They share the structures and the model of the water, whose errors aren't in that spread.", "in_another_continuum": {"ωB97M-V in C-PCM": 1.2}}], "free_energy's_parts_kJ_per_mol": {"ωB97M-V energy in a vacuum": 199.9, "ωB97M-V SMD solvation": -224.7, "B3LYP-D4 nuclear motion, with spin and symmetry": 17.9, "total with no outer waters": -6.9, "ωB97M-V change to the model with outer waters": 4.6, "total with 12 outer waters": -2.3}, "species": [{"species": "[AgI₂]⁻", "spin": "singlet", "coordination_number": 2, "shape": "linear", "bonds_to_the_centre": [{"donor": "I", "B3LYP-D4_lengths_Å": [2.679, 2.679], "ωB97M-V_bond_orders": [0.39, 0.39]}], "ωB97M-V_charges_e": {"Ag": 0.48, "I, on average": -0.74}, "ωB97M-V_levels_eV": {"highest filled": -8.517, "lowest empty": 0.721}, "ωB97M-V_dipole_D": 0.01, "ωB97M-V_SMD_solvation_energy_kJ_per_mol": -175.2, "CCSD_T1_diagnostic": 0.0101, "B3LYP-D4_zero_point_energy_kJ_per_mol": 2.4, "B3LYP-D4_symmetric_stretch_of_the_bonds_to_the_centre_cm⁻¹": 113, "symmetry_number": 2, "searched": {"relaxations by the learned potential": 264, "constitutions ranked by DFT": 7, "forms that DFT began to relax": 5}, "forms_compared_with_outer_waters": {"about": "Each is from its own search, and as DFT left it. Their free energies are by ωB97M-V and the learned potential's vibrations, and are unsure by about 10 kJ/mol. ", "forms": [{"form": "[AgI₂(H₂O)]⁻", "spin": "singlet", "shape": "trigonal planar", "donors": {"I": 2, "H₂O": 1}, "free_energy_kJ_per_mol": 0}, {"form": "[AgI₂]⁻", "spin": "singlet", "shape": "linear", "donors": {"I": 2}, "free_energy_kJ_per_mol": 9}]}, "its_clusters_with_outer_waters": [{"its_form_in_this_cluster": {"form": "[AgI₂(H₂O)]⁻", "spin": "singlet", "shape": "trigonal planar", "donors": {"I": 2, "H₂O": 1}}, "hydrogen_bonds_given_to_the_outer_waters": 2, "hydrogen_bonds_taken_from_them": 6, "ωB97M-V_charge_on_them_e": -0.14, "B3LYP-D4_bonds_to_the_centre_Å": {"I": [2.753, 2.768], "H₂O": [2.519]}, "ωB97M-V_chemical_potential_less_that_with_no_outer_waters_kJ_per_mol": 10.4}]}, {"species": "I⁻", "spin": "singlet", "ωB97M-V_most_negative_donor's_charge_e": -1.0, "ωB97M-V_levels_eV": {"highest filled": -8.031, "lowest empty": 1.075}, "ωB97M-V_dipole_D": 0.0, "ωB97M-V_SMD_solvation_energy_kJ_per_mol": -234.9, "CCSD_T1_diagnostic": 0.0065, "B3LYP-D4_zero_point_energy_kJ_per_mol": 0.0, "symmetry_number": 1, "its_clusters_with_outer_waters": [{"hydrogen_bonds_given_to_the_outer_waters": 0, "hydrogen_bonds_taken_from_them": 4, "ωB97M-V_charge_on_them_e": -0.2, "ωB97M-V_chemical_potential_less_that_with_no_outer_waters_kJ_per_mol": -5.4}, {"hydrogen_bonds_given_to_the_outer_waters": 0, "hydrogen_bonds_taken_from_them": 5, "ωB97M-V_charge_on_them_e": -0.24, "ωB97M-V_chemical_potential_less_that_with_no_outer_waters_kJ_per_mol": -13.8}, {"hydrogen_bonds_given_to_the_outer_waters": 0, "hydrogen_bonds_taken_from_them": 4, "ωB97M-V_charge_on_them_e": -0.22, "ωB97M-V_chemical_potential_less_that_with_no_outer_waters_kJ_per_mol": -7.8}]}, {"species": "[AgI₃]²⁻", "spin": "singlet", "coordination_number": 3, "shape": "trigonal planar", "bonds_to_the_centre": [{"donor": "I", "B3LYP-D4_lengths_Å": [2.843, 2.843, 2.845], "ωB97M-V_bond_orders": [0.26, 0.26, 0.26]}], "ωB97M-V_charges_e": {"Ag": 0.48, "I, on average": -0.83}, "ωB97M-V_levels_eV": {"highest filled": -7.831, "lowest empty": 0.737}, "ωB97M-V_dipole_D": 0.04, "ωB97M-V_SMD_solvation_energy_kJ_per_mol": -634.8, "CCSD_T1_diagnostic": 0.0084, "B3LYP-D4_zero_point_energy_kJ_per_mol": 2.5, "B3LYP-D4_symmetric_stretch_of_the_bonds_to_the_centre_cm⁻¹": 92, "symmetry_number": 6, "searched": {"relaxations by the learned potential": 352, "constitutions ranked by DFT": 4, "forms that DFT began to relax": 3}, "B3LYP-D4_harmonic_wavenumbers_cm⁻¹": "26 30 40 92 117 118", "B3LYP-D4_atoms_Å": "Ag 0.000 0.000 0.000; I 0.261 -1.713 2.256; I 0.033 2.825 0.319; I -0.314 -1.130 -2.590", "forms_compared_with_outer_waters": {"about": "Each is from its own search, and as DFT left it. Their free energies are by ωB97M-V and the learned potential's vibrations, and are unsure by about 10 kJ/mol. ", "forms": [{"form": "[AgI₃]²⁻", "spin": "singlet", "shape": "trigonal planar", "donors": {"I": 3}, "free_energy_kJ_per_mol": 0}, {"form": "[AgI₃(H₂O)]²⁻", "spin": "singlet", "shape": "tetrahedral", "donors": {"I": 3, "H₂O": 1}, "free_energy_kJ_per_mol": 2}]}, "its_clusters_with_outer_waters": [{"hydrogen_bonds_given_to_the_outer_waters": 0, "hydrogen_bonds_taken_from_them": 8, "ωB97M-V_charge_on_them_e": -0.34, "B3LYP-D4_bonds_to_the_centre_Å": {"I": [2.824, 2.839, 2.856]}, "ωB97M-V_chemical_potential_less_that_with_no_outer_waters_kJ_per_mol": 6.0}], "the_first_cluster's_B3LYP-D4_atoms_Å": "Ag 0.000 0.000 0.000; I 0.688 -1.511 2.324; I -1.384 2.414 0.478; I 0.803 -0.969 -2.545; O -2.035 3.747 -2.824; H -1.902 2.888 -3.296; H -1.822 3.527 -1.896; O -5.972 1.756 -3.220; H -6.224 1.683 -4.153; H -5.550 2.650 -3.136; O -2.307 -0.684 -5.988; H -2.103 0.072 -5.397; H -2.469 -1.408 -5.358; O -3.661 -0.480 0.059; H -2.953 0.125 0.343; H -3.229 -1.355 -0.090; O -2.756 -2.992 -0.682; H -2.755 -2.811 -1.650; H -1.838 -3.301 -0.493; O -0.122 -3.812 -0.325; H 0.163 -3.319 0.471; H 0.251 -3.290 -1.059; O -1.800 1.247 -3.950; H -2.533 0.851 -3.408; H -0.992 0.832 -3.597; O -2.616 -2.207 -3.379; H -1.691 -1.919 -3.270; H -3.142 -1.391 -3.198; O -3.872 0.112 -2.624; H -3.859 -0.013 -1.643; H -4.673 0.653 -2.837; O -4.639 -4.858 0.058; H -4.434 -5.672 -0.424; H -3.948 -4.214 -0.235; O -4.736 4.161 -2.831; H -3.752 4.036 -2.849; H -4.919 4.835 -3.503; O 3.410 -2.023 -0.075; H 2.783 -1.922 0.667; H 2.876 -1.776 -0.851"}], "run_times": ["a search by a learned potential (OrbMol-v2, with a cheap continuum), with single points by B3LYP-D4 in C-PCM water in PySCF, 3 runs (3 to 6 atoms): 18 to 46 s each on 8 vCPUs (AMD EPYC, Intel Xeon).", "relaxation of the likeliest forms by B3LYP-D4 in C-PCM water, in PySCF, 3 runs (3 to 6 atoms): 17 to 50 s each on 4 vCPUs (AMD EPYC).", "a search by a learned potential (OrbMol-v2, with a cheap continuum), with single points and forces by B3LYP-D4 in C-PCM water in PySCF, 2 runs (7 to 9 atoms): 79 to 86 s each on 8 vCPUs (AMD EPYC).", "relaxation of the likeliest forms by B3LYP-D4 in C-PCM water, in PySCF, 2 runs (7 to 9 atoms): 75 to 101 s each on 8 vCPUs (AMD EPYC, Intel Xeon).", "vibrations by B3LYP-D4 in C-PCM water, in PySCF, 3 runs (3 to 4 atoms): 5 to 70 s each on 4 vCPUs (AMD EPYC, Intel Xeon).", "def2-TZVPD single points in PySCF, in four functionals in SMD water, and in ωB97M-V also in C-PCM and a vacuum, 4 runs (1 to 4 atoms): 9 to 162 s each on 4 vCPUs (AMD EPYC, Intel Xeon).", "a search for forms with more bound waters by a learned potential (OrbMol-v2, with a cheap continuum), with single points by B3LYP-D4 in C-PCM water in PySCF, 2 runs (7 to 9 atoms): 22 to 30 s each on 8 vCPUs (AMD EPYC, Intel Xeon).", "a search of outer waters by a learned potential (OrbMol-v2, with a cheap continuum), 7 runs (37 to 43 atoms): 407 to 742 s each on 32 vCPUs (AMD EPYC).", "relaxation with outer waters by B3LYP-D4 in C-PCM water, in PySCF, 7 runs (37 to 43 atoms): 264 to 1,411 s each on 16 vCPUs (AMD EPYC, Intel Xeon).", "def2-TZVPD single points in PySCF, in three functionals in SMD water, 4 runs (39 to 43 atoms): 439 to 784 s each on 16 vCPUs (AMD EPYC, Intel Xeon).", "vibrations with outer waters by B3LYP-D4 in C-PCM water, in PySCF, 5 runs (37 to 42 atoms): 628 to 2,573 s each on 32 vCPUs (AMD EPYC, Intel Xeon).", "single point by B3LYP-D4 in C-PCM water, in PySCF (1 atoms): 11 s on 4 vCPUs (Intel Xeon).", "def2-TZVPD single points in PySCF, in three functionals in SMD water, 3 runs (37 atoms): 615 to 781 s each on 8 vCPUs (AMD EPYC)."]}